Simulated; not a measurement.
{"material": "amorphous SiO₂/largely crystalline HfO₂ with an oxide layer of 50% Ga and 50% Li", "family": "dipole layers between amorphous silica and largely crystalline hafnia", "design": {"dopant": "Li", "codopant": "Ga", "share": 50}, "added_cations_1e14_per_cm2": {"Ga": 3.63, "Li": 3.63}, "method": "Learned potentials made this structure. NEP89 quenched the two films, and PET-MAD relaxed them, and then, with every mass set to 25 u, melted the middle of the stack at 5000 K, held it at 3200 K for 4.5 ps, cooled it to 1400 K in 9 ps and then to 100 K, and relaxed it. r²SCAN at 500 eV (PAW, Γ point, dipole correction) then relaxed it for up to 12 steps, towards 0.12 eV/Å. Atoms tagged 0 stayed where the potentials put them, and those tagged 2 moved as one body. The undoped stacks' and crystalline oxides' values were calculated beforehand in the DFT code, with the same PAW files. A threshold shift is the vacuum step of a blank, which is the same stack with a layer of HfO₂, less this stack's.", "check_against_measurements": "This method missed its check: for six elements, differences between mean shifts were 0.32 V off, where 0.25 was allowed and predicting no change gives 0.44. That supports a large change's direction, and not its size. The other quantities are unchecked. No measured shift was compared for Ga. No measured shift was compared for Li.", "limits": "There is no silicon channel, gate metal or fixed charge, and the layer was put at the interface by hand. The potentials have no explicit long-range electrostatics. PET-MAD's energies favour large dipoles more than r²SCAN's do, so it probably exaggerates differences between layers. The slab's free faces can set its gap. The melt's height is fixed by an assumed volume for each oxide, which the added thickness mostly repeats.", "note": "This is one small glass. Its step scatters from glass to glass by 0.6 to 1.2 V, depending on the layer, so only the mean of many is a prediction. A state's shares are as the DFT code divides it among the atoms, and another division would give other shares.", "zero_of_the_shifts": "The blank only adds HfO₂ to HfO₂, which should shift nothing, yet its vacuum step lies 0.26 ± 0.05 V from that of the stack with no layer, for an unknown cause. So the zero of these shifts is unsure by about that much, and those from the blank were mostly more negative than the measured ones.", "threshold_shift_of_all_cells_V": {"mean": -0.603, "standard_error": 0.082, "cells": 127, "mean_from_the_stack_with_no_layer": -0.336}, "r2SCAN": {"vacuum_step_hafnia_less_silica_eV": -0.548, "slab_gap_eV": 3.553, "highest_filled_state_shares": {"O": 0.92, "Si": 0.0, "Hf": 0.0, "Ga": 0.03, "Li": 0.04}, "lowest_empty_state_shares": {"O": 0.56, "Si": 0.08, "Hf": 0.1, "Ga": 0.23, "Li": 0.04}, "threshold_shift_V": -1.079, "largest_force_left_eV_per_angstrom": 0.183, "dopants": {"Ga": {"effective_coordination_number": 4.19, "oxygen_bond_angstrom": 1.888, "share_of_its_oxygens_on_Si": 0.4, "share_of_its_oxygens_on_Hf": 0.6}, "Li": {"effective_coordination_number": 2.94, "oxygen_bond_angstrom": 1.938, "share_of_its_oxygens_on_Si": 0.36, "share_of_its_oxygens_on_Hf": 0.64}}, "Si_O_Si_bridges": 44, "oxygens_on_one_Si": 8, "O_O_bonds": 0}, "structure_from_the_learned_potentials": {"cell_angstrom": [10.5, 10.5, 28.0], "elements": "O O O Si O Si Si Si O O O O O O Si O Si Si O O O O O O Si O Si O O Si Si Si O Si O O O Si Si O O O O O O O O Si O O O Si O Si O O O O O O Si O Si O Si O Si O Si O Si O O O O O O O Hf O O O O O O Hf Hf Hf O Hf O Hf O O Hf O O O O O O O O O O Hf O O Hf O O O O Hf O Hf Hf O O O O Hf O Hf O O Hf O O O Hf Hf O O Hf Hf Hf Hf O Hf Hf O O Hf Ga Li Li Li Ga O O Li Ga O O Ga O O O O", "tags": "1010001111111110011110001100010101011111001110111010111000000010011100001121121121221222111112221212112112221122111122222121122111112122222122211111111111111111", "positions_angstrom": [[5.905, 7.647, 11.517], [4.009, 0.845, 5.784], [0.681, 1.53, 12.528], [4.506, 9.771, 5.899], [3.148, 3.468, 6.252], [2.521, 4.906, 6.848], [3.041, 5.034, 9.793], [9.086, 2.972, 9.312], [4.353, 7.369, 15.197], [7.869, 3.126, 10.336], [9.069, 2.93, 12.856], [9.346, 8.435, 10.344], [1.683, 5.571, 10.459], [0.464, 2.561, 16.874], [5.495, 3.06, 13.511], [4.399, 2.02, 8.145], [7.486, 9.611, 6.091], [4.075, 2.325, 9.707], [3.158, 2.197, 16.703], [2.643, 0.023, 12.983], [7.253, 9.604, 12.783], [7.993, 0.663, 5.95], [10.472, 0.589, 6.334], [8.596, 8.468, 5.676], [6.159, 9.281, 11.573], [6.725, 5.421, 10.242], [9.773, 7.464, 6.232], [3.448, 8.718, 5.188], [9.188, 4.302, 8.362], [1.034, 0.096, 13.107], [3.411, 1.947, 6.847], [6.565, 3.911, 10.822], [0.634, 7.739, 5.343], [10.416, 2.874, 12.017], [2.069, 1.305, 7.505], [0.669, 10.388, 14.693], [0.101, 6.734, 12.171], [0.12, 8.134, 11.374], [1.338, 5.623, 12.057], [5.432, 2.97, 10.212], [2.666, 6.396, 6.14], [0.243, 10.16, 8.73], [4.911, 10.052, 12.257], [2.94, 3.431, 10.006], [2.576, 6.08, 12.946], [9.349, 5.873, 6.16], [6.11, 9.696, 9.96], [0.654, 8.873, 15.388], [0.284, 9.351, 12.412], [8.902, 1.745, 8.228], [3.606, 1.044, 10.592], [9.834, 4.478, 6.873], [4.234, 5.86, 10.502], [3.853, 0.751, 12.17], [10.308, 2.781, 10.38], [1.863, 9.152, 7.028], [10.144, 7.732, 7.809], [6.03, 9.548, 5.318], [9.42, 3.087, 6.068], [0.948, 4.583, 7.022], [9.185, 1.55, 6.628], [3.348, 5.159, 8.206], [5.637, 6.614, 10.256], [7.209, 9.273, 7.654], [2.166, 7.961, 5.914], [4.283, 2.137, 12.901], [10.445, 8.622, 9.113], [6.176, 4.038, 12.388], [1.078, 0.036, 7.39], [4.611, 9.432, 7.497], [5.838, 8.989, 8.452], [5.655, 7.423, 8.84], [2.657, 4.68, 15.475], [1.863, 7.997, 14.884], [1.631, 4.214, 22.759], [5.655, 2.503, 17.159], [8.214, 7.579, 18.977], [4.07, 0.705, 22.809], [9.754, 0.751, 17.044], [8.257, 4.262, 18.853], [1.666, 2.468, 20.803], [6.025, 5.466, 16.895], [1.63, 0.714, 22.756], [6.883, 7.709, 22.76], [3.311, 9.506, 16.935], [5.508, 4.209, 21.286], [0.26, 4.211, 21.284], [8.176, 5.958, 22.384], [0.517, 4.081, 19.127], [6.877, 2.624, 18.725], [5.176, 0.209, 15.178], [2.037, 5.871, 18.68], [5.867, 9.328, 17.186], [4.073, 4.207, 22.81], [5.508, 0.707, 21.287], [9.321, 0.71, 22.812], [6.718, 2.007, 13.809], [1.668, 9.459, 20.802], [7.311, 6.484, 14.23], [9.324, 4.209, 22.81], [8.712, 9.654, 17.69], [0.508, 5.938, 17.342], [9.639, 2.462, 20.994], [0.49, 0.686, 18.914], [8.589, 1.982, 17.914], [8.174, 9.457, 22.385], [9.644, 9.462, 20.996], [4.391, 2.457, 20.996], [7.043, 9.28, 18.74], [2.978, 7.794, 18.819], [6.918, 5.96, 20.801], [9.642, 5.96, 20.99], [3.141, 0.72, 18.816], [4.421, 7.82, 17.242], [5.699, 7.596, 19.053], [9.739, 4.237, 17.502], [8.173, 2.459, 22.387], [4.393, 9.456, 20.994], [6.919, 9.454, 20.803], [6.883, 4.211, 22.757], [1.632, 7.708, 22.753], [4.235, 4.137, 16.695], [1.669, 5.956, 20.798], [9.693, 7.68, 17.586], [3.6, 5.992, 17.386], [4.393, 5.957, 20.994], [0.257, 0.713, 21.286], [5.743, 4.271, 19.226], [6.025, 0.685, 19.049], [3.007, 4.023, 18.568], [1.97, 9.523, 18.65], [1.909, 2.361, 18.511], [9.324, 7.708, 22.806], [0.47, 7.842, 19.153], [0.26, 7.708, 21.282], [5.511, 7.707, 21.287], [2.924, 5.956, 22.382], [2.923, 2.459, 22.385], [4.073, 7.706, 22.81], [7.018, 5.883, 18.667], [2.924, 9.456, 22.384], [6.916, 2.458, 20.804], [6.88, 0.708, 22.757], [4.621, 0.694, 17.11], [8.401, 2.526, 14.469], [8.597, 7.674, 13.991], [3.699, 9.247, 14.79], [5.622, 6.83, 13.785], [7.391, 5.421, 15.596], [9.735, 8.114, 15.45], [8.53, 3.877, 15.694], [1.86, 3.016, 15.486], [6.785, 0.189, 14.307], [8.489, 0.809, 15.252], [1.184, 8.178, 10.116], [2.818, 6.358, 14.744], [5.164, 3.929, 14.797], [8.524, 6.033, 17.067], [0.812, 4.149, 12.468], [0.68, 9.37, 16.983]]}, "structure_after_r2SCAN": {"cell_angstrom": [10.5, 10.5, 28.0], "elements": "O O O Si O Si Si Si O O O O O O Si O Si Si O O O O O O Si O Si O O Si Si Si O Si O O O Si Si O O O O O O O O Si O O O Si O Si O O O O O O Si O Si O Si O Si O Si O Si O O O O O O O Hf O O O O O O Hf Hf Hf O Hf O Hf O O Hf O O O O O O O O O O Hf O O Hf O O O O Hf O Hf Hf O O O O Hf O Hf O O Hf O O O Hf Hf O O Hf Hf Hf Hf O Hf Hf O O Hf Ga Li Li Li Ga O O Li Ga O O Ga O O O O", "tags": "1010001111111110011110001100010101011111001110111010111000000010011100001121121121221222111112221212112112221122111122222121122111112122222122211111111111111111", "positions_angstrom": [[5.923, 7.561, 11.45], [4.009, 0.845, 5.784], [0.848, 1.515, 12.59], [4.506, 9.771, 5.899], [3.148, 3.468, 6.252], [2.521, 4.906, 6.848], [3.006, 5.029, 9.79], [9.145, 2.956, 9.298], [4.429, 7.07, 14.847], [7.986, 3.21, 10.351], [9.026, 2.523, 12.657], [9.313, 8.418, 10.296], [1.544, 5.428, 10.342], [0.419, 2.182, 16.524], [5.547, 2.854, 13.371], [4.399, 2.02, 8.145], [7.486, 9.611, 6.091], [4.13, 2.234, 9.728], [3.108, 1.824, 16.442], [2.656, -0.146, 12.938], [7.298, 9.469, 12.613], [7.993, 0.663, 5.95], [10.472, 0.589, 6.334], [8.596, 8.468, 5.676], [6.169, 9.197, 11.487], [6.513, 5.272, 10.09], [9.773, 7.464, 6.232], [3.448, 8.718, 5.188], [9.188, 4.302, 8.362], [1.059, 0.004, 13.073], [3.411, 1.947, 6.847], [6.558, 3.786, 10.739], [0.634, 7.739, 5.343], [10.421, 2.708, 11.941], [2.069, 1.305, 7.505], [0.659, 10.156, 14.63], [0.016, 6.696, 12.112], [0.076, 8.101, 11.322], [1.209, 5.517, 11.949], [5.605, 2.616, 10.192], [2.666, 6.396, 6.14], [0.243, 10.16, 8.73], [4.905, 9.936, 12.165], [3.135, 3.448, 10.099], [2.498, 5.87, 12.778], [9.349, 5.873, 6.16], [6.107, 9.693, 9.917], [0.684, 8.533, 15.14], [0.258, 9.36, 12.288], [8.902, 1.745, 8.228], [3.542, 0.962, 10.56], [9.834, 4.478, 6.873], [4.085, 5.992, 10.494], [3.84, 0.627, 12.13], [10.392, 2.618, 10.299], [1.863, 9.152, 7.028], [10.144, 7.732, 7.809], [6.03, 9.548, 5.318], [9.42, 3.087, 6.068], [0.948, 4.583, 7.022], [9.185, 1.55, 6.628], [3.348, 5.159, 8.206], [5.558, 6.564, 10.204], [7.209, 9.273, 7.654], [2.166, 7.961, 5.914], [4.23, 2.027, 12.864], [10.433, 8.624, 9.099], [6.129, 3.914, 12.282], [1.078, 0.036, 7.39], [4.611, 9.432, 7.497], [5.838, 8.989, 8.452], [5.655, 7.423, 8.84], [2.849, 4.106, 14.918], [1.921, 7.746, 14.578], [1.558, 3.787, 22.4], [5.595, 2.136, 16.836], [8.171, 7.185, 18.657], [3.997, 0.278, 22.45], [9.764, 0.348, 16.744], [8.17, 3.865, 18.531], [1.593, 2.04, 20.444], [5.73, 5.357, 16.681], [1.557, 0.287, 22.397], [6.81, 7.281, 22.401], [3.326, 9.089, 16.681], [5.435, 3.781, 20.927], [0.186, 3.783, 20.925], [8.103, 5.53, 22.025], [0.437, 3.68, 18.77], [6.835, 2.22, 18.38], [5.122, -0.093, 14.94], [1.84, 5.56, 18.287], [5.875, 8.867, 16.806], [4.0, 3.78, 22.451], [5.434, 0.279, 20.928], [9.248, 0.283, 22.453], [6.68, 1.7, 13.537], [1.595, 9.031, 20.443], [7.314, 6.104, 13.95], [9.25, 3.782, 22.45], [8.691, 9.258, 17.364], [0.333, 5.496, 16.916], [9.566, 2.034, 20.635], [0.461, 0.304, 18.57], [8.568, 1.603, 17.582], [8.101, 9.03, 22.026], [9.571, 9.035, 20.637], [4.318, 2.03, 20.637], [7.008, 8.876, 18.379], [2.99, 7.334, 18.531], [6.845, 5.532, 20.442], [9.569, 5.532, 20.632], [3.077, 0.342, 18.524], [4.435, 7.342, 16.924], [5.65, 7.214, 18.745], [9.603, 3.81, 17.147], [8.1, 2.032, 22.028], [4.32, 9.029, 20.635], [6.846, 9.026, 20.444], [6.809, 3.784, 22.398], [1.559, 7.28, 22.394], [4.113, 3.765, 16.417], [1.596, 5.528, 20.438], [9.592, 7.247, 17.219], [3.106, 5.763, 16.666], [4.32, 5.529, 20.635], [0.184, 0.285, 20.927], [5.672, 3.854, 18.861], [5.951, 0.264, 18.669], [2.922, 3.762, 18.182], [1.999, 9.097, 18.34], [1.84, 2.007, 18.186], [9.251, 7.28, 22.447], [0.44, 7.306, 18.776], [0.187, 7.281, 20.922], [5.438, 7.279, 20.928], [2.851, 5.529, 22.023], [2.85, 2.031, 22.026], [4.0, 7.279, 22.451], [6.948, 5.507, 18.351], [2.851, 9.028, 22.025], [6.843, 2.03, 20.445], [6.807, 0.28, 22.398], [4.581, 0.302, 16.862], [8.352, 2.148, 14.255], [8.912, 6.85, 13.694], [3.68, 8.879, 14.535], [5.738, 6.807, 13.482], [7.055, 4.979, 15.258], [9.777, 7.749, 15.115], [8.36, 3.508, 15.437], [1.86, 2.552, 15.129], [6.752, -0.111, 14.147], [8.436, 0.447, 15.018], [1.161, 8.121, 10.083], [2.888, 6.0, 14.583], [5.486, 3.737, 14.712], [8.335, 5.64, 16.724], [0.55, 4.12, 12.403], [0.667, 8.908, 16.75]]}, "run_times": ["melt and quench of 2 cells with the learned potential PET-MAD, 64 runs (160 atoms): 3,092 to 6,317 s each on 4 vCPUs (AMD EPYC, Intel Xeon).", "r²SCAN relaxation, 128 runs (160 atoms): 94 to 675 s each on 16 vCPUs (AMD EPYC, Intel Xeon).", "HSE06 single point, 4 runs (160 atoms): 408 to 799 s each on 16 vCPUs (AMD EPYC, Intel Xeon)."]}